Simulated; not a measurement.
{"formula": "SrMg4Sn2", "space_group": "P4_2/mnm", "property": "dilute substitutional solute", "of": {"solute": "Ru"}, "method": {"name": "r²SCAN supercell, relaxed in a fixed cell and corrected for its strain", "program": "dft", "known_error": "In pure non-magnetic metals, plain r²SCAN missed 22 measured heats of solution by 0.13 eV on average and up to 0.5, 32 changes of volume by 0.6 Å³ and up to 3.8, with transition metals' the worst, and 18 bindings with a vacancy by 0.07 eV and up to 0.2, and all three heats at saturation were 0.3 to 0.7 eV too high; no compound was checked."}, "notes": ["One atom of Ru took the place of one of Mg or Sn or Sr in a supercell of 56 atoms that repeats every 12.6 Å, and the atoms were relaxed in the fixed cell. Each of three unlike sites was calculated.", "The values leave out spin–orbit coupling."], "caution": "Some of these results are doubtful; see the notes after them.", "values": {"replaces": "Mg", "heat_of_solution_from_its_element_eV": 1.05, "chemical_potential_of_the_replaced_atom_for_that_heat_from_its_element_eV": 0.0, "heat_of_solution_at_saturation_eV": 1.39, "change_of_volume_Å3_per_solute_atom": -21.0}, "structure": {"cell": {"a": 8.939, "c": 4.61}, "sites": [["Sr", "2a", 0, 0, 0], ["Mg", "8i", 0.1566, 0.5888, 0], ["Sn", "4f", 0.2862, 0.2862, 0]], "relaxed_in": "r²SCAN", "starting_structure": "a calculated one from the Alexandria database"}, "ground_state": {"method": "r²SCAN", "program": "dft", "energy_above_hull_meV_per_atom": 17, "magnetic_order": "none"}, "notes_on_the_results": {"notes": ["Its heat of solution on Mg is 1.05 eV, counted from hcp Ru (space group P6_3/mmc). That is for the growth of the host that favours the solute most, with a chemical potential, counted from the element at 0 K, of 0.00 eV for Mg, in equilibrium with elemental Mg. The heat would be 1.30 eV on Sn and 3.26 eV on Sr, in the growth that favours each. At saturation the heat on Mg is 1.39 eV, with chemical potentials, counted from the elements at 0 K, of −0.35 eV for Ru and 0.00 eV for Mg, in equilibrium with elemental Mg and solid Mg₃Ru₂ from the Materials Project. The higher the heat at saturation, the less dissolves.", "With the Ru on Mg, relaxing moves the nearest atoms: 3 Sn by 0.16 Å inwards; 6 Mg by 0.14 to 0.26 Å inwards. The Ru ends 0.23 Å off the site, and as nearest neighbours has 3 Sn at 2.77 to 2.89 Å and 6 Mg at 2.78 to 3.18 Å. By the cell's stress and the host's bulk modulus, each atom of Ru would shrink the crystal by 21.0 Å³, or 80% of a mean atom's volume. For the fixed cell's strain, 0.03 eV has been taken off its energy there. For a large misfit, larger cells changed the heats by up to 0.2 eV in our three tests, and may change them by more. The Ru has next to no moment.", "On Sn the Ru would change the volume by −15.0 Å³, has next to no moment, and has 6 Mg at 2.72 Å and 1 Sr at 3.23 Å. On Sr it would change the volume by −1.2 Å³, ends 2.05 Å off the site, has a moment of 1.10 μB, and has 3 Mg at 2.56 to 2.67 Å and 3 Sn at 2.63 to 3.00 Å.", "No site between the atoms was calculated. Each cell was relaxed again after the Ru had been pushed 0.3 Å off its place, so that no symmetry could hold it. That lowered the cell's energy by 1.24 eV for the lone Ru on Sr, and the results above are for that form. A lower form may still have been missed. Zero-point motion and the entropy of vibrations are left out."]}, "run_times": {"this_property": ["Choice of a supercell: 2 s on 16 vCPUs (AMD EPYC).", "r²SCAN single point (14 atoms, 500 k-points): 34 s on 4 vCPUs (AMD EPYC 9R45).", "r²SCAN single point, 10 runs: from 25 s (14 atoms, 500 k-points) to 16 min (56 atoms, 5×5×5 k-mesh, spin-polarised) on 16 vCPUs (Intel Xeon), summing to 46 min.", "r²SCAN relaxation in a fixed cell, 11 runs (56 atoms, 16 k-points): from 27 s (4 steps) to 17 min (spin-polarised, 17 steps) on 16 vCPUs, summing to 29 min.", "Together these used 20 vCPU-hours.", "Its runs, timed or not, include those on the perfect crystal, but not any shared ones behind its elements' energies and its competing phases."]}}